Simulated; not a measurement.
{"material": "amorphous Ga₆₆Zn₁₈In₈Sn₈ oxide", "nominal_atomic_percent": {"Ga": 26.94, "In": 3.27, "O": 59.18, "Sn": 3.27, "Zn": 7.35}, "how_its_cells_were_made": "The learned potential PET-MAD-S 1.6 cooled 6 melts of about 100 atoms (starting temperature 2900 to 3300 K) at 64 to 200 K/ps, with its pressure corrected to DFT's, to 45% of their starting temperature, and then to 300 K in a few ps. VASP, in r²SCAN+rVV10 without spin, then relaxed each glass's atoms and volume at 0 K. Springs kept the hot anions from pairing. So fast a quench leaves more disorder than a real glass has, and the composition may really crystallise or unmix.", "cell": "Number 5 of 6. One cell's values scatter about the glass's.", "atoms_in_the_cell": {"Ga": 27, "In": 3, "O": 59, "Sn": 3, "Zn": 8}, "structure": {"method": "A learned potential's quench, last relaxed in r²SCAN+rVV10 by our DFT code.", "cubic_cell_side_angstrom": 10.719, "positions_angstrom": {"Ga": [[9.72, 5.53, 0.49], [5.57, 5.66, 4.04], [4.68, 9.77, 6.91], [3.16, 0.24, 4.42], [8.07, 10.17, 5.7], [8.09, 10.23, 1.89], [1.8, 4.77, 8.05], [7.96, 6.63, 6.02], [1.55, 9.96, 6.97], [8.95, 3.39, 5.72], [1.52, 3.36, 10.32], [7.13, 1.93, 0.25], [7.24, 6.36, 8.94], [4.84, 3.24, 2.41], [8.31, 7.09, 3.04], [2.02, 1.71, 2.03], [8.37, 9.05, 8.51], [9.86, 1.35, 3.87], [0.77, 9.93, 9.54], [6.79, 1.63, 3.82], [2.05, 6.36, 0.62], [4.71, 6.38, 6.63], [0.24, 5.94, 5.43], [4.23, 3.14, 5.66], [1.34, 2.85, 5.24], [10.69, 7.67, 7.94], [2.79, 7.34, 3.59]], "In": [[4.78, 4.02, 9.13], [6.67, 1.59, 7.63], [5.77, 9.7, 10.05]], "O": [[8.82, 5.54, 9.56], [2.46, 6.0, 2.38], [9.73, 7.2, 4.42], [9.28, 5.14, 6.03], [0.15, 4.15, 1.09], [5.33, 2.72, 4.15], [2.97, 1.99, 4.89], [8.73, 2.6, 10.44], [0.28, 6.85, 0.45], [0.9, 4.5, 4.52], [8.54, 10.57, 7.5], [5.31, 5.02, 2.37], [3.63, 5.62, 8.02], [6.74, 10.5, 3.16], [2.31, 3.44, 6.78], [9.55, 10.35, 4.56], [3.97, 8.57, 2.76], [8.42, 2.61, 4.12], [1.62, 7.26, 5.02], [6.13, 2.39, 9.53], [8.76, 7.46, 7.53], [7.34, 5.99, 4.38], [4.41, 8.05, 7.43], [2.18, 5.11, 10.03], [1.13, 9.88, 0.55], [7.36, 0.01, 0.24], [3.16, 2.8, 9.55], [0.77, 2.08, 3.37], [4.06, 10.39, 10.71], [4.57, 4.91, 5.42], [3.05, 0.32, 2.57], [6.54, 6.07, 7.2], [6.97, 0.92, 5.6], [0.79, 0.51, 8.23], [7.2, 8.57, 5.37], [9.25, 0.91, 2.15], [3.05, 3.23, 2.03], [6.57, 7.67, 2.45], [4.66, 7.21, 4.71], [0.73, 6.11, 7.31], [1.69, 8.63, 8.46], [1.64, 10.23, 5.1], [0.02, 8.92, 6.53], [0.45, 3.57, 8.79], [1.35, 8.6, 2.77], [3.19, 0.07, 7.23], [6.33, 2.26, 1.88], [8.45, 2.75, 7.42], [8.37, 5.84, 1.68], [4.92, 2.71, 7.28], [5.94, 5.55, 10.03], [1.13, 1.77, 0.45], [10.42, 2.13, 5.76], [3.16, 7.73, 0.11], [7.09, 8.18, 9.52], [4.65, 10.07, 5.06], [9.98, 8.84, 9.38], [9.03, 8.7, 2.22], [5.93, 10.39, 8.07]], "Sn": [[5.73, 8.81, 3.86], [2.95, 9.42, 1.28], [0.26, 8.82, 4.5]], "Zn": [[3.26, 7.47, 8.9], [1.37, 4.42, 2.66], [6.46, 5.97, 1.13], [9.94, 1.35, 7.55], [10.04, 2.26, 1.02], [2.98, 1.8, 7.98], [10.66, 8.52, 1.3], [9.23, 3.76, 8.94]]}}, "density": {"method": "The volume that VASP's r²SCAN+rVV10 gave after the learned potential's quench.", "known_error": "It was 4% from the measured density (root mean square) in 45 oxide glasses and dense films.", "g_per_cm3": 5.46}, "thermal_conductivity": {"method": "Calculated by the harmonic theory of Allen and Feldman, in r²SCAN+rVV10 without spin, by our plane-wave PAW DFT code. That relaxed the cell's atoms again at its volume, to 0.003 eV/Å, and found its force constants by perturbation theory, at 500 eV and Γ. They were interpolated to 4×4×4 wavevectors, with the long-ranged forces of the Born charges. A mode's diffusivity sums its couplings to the others by the heat flux, and we gave that sum's delta function a Gaussian's standard deviation of 1 meV, which is four spacings of the lower half of the modes. The modes have Bose–Einstein statistics, and the structure is frozen at every temperature. Anharmonicity, the long free paths of sound waves, any electrons' heat and a film's interfaces are left out.", "known_error": "It usually reads low, and it failed its check on films. For about 55 bulk oxide glasses at room temperature, it gave a median 0.8 of the measured value, and 0.65 to 1.1 for eight in ten. About a quarter of those were measured as diffusivities, which we multiplied by our own heat capacities. For 19 oxide and nitride films the median was 0.8 too, but that range was 0.5 to 1.6, and it predicted the changes between one laboratory's films no better than assuming none. In–Zn and In–Ga–Zn oxides read 0.45 to 0.75, and no oxide of Hf or Zr could be checked. Other temperatures are nearly unchecked, and the cold values can be much lower still, as Si₃N₄'s was at 100 K.", "at_300_k_w_per_m_k": 0.787, "along_x_y_and_z_at_300_k_w_per_m_k": [0.793, 0.773, 0.796], "by_temperature_w_per_m_k": {"100 K": 0.451, "150 K": 0.59, "200 K": 0.681, "250 K": 0.743, "300 K": 0.787, "400 K": 0.842, "500 K": 0.873, "600 K": 0.891}}, "dielectric_response": {"method": "Perturbation theory in r²SCAN+rVV10 by our DFT code, on a shifted 2×2×2 mesh, with the ions' part from the harmonic modes at Γ. One soft mode can dominate that part in a cell.", "known_error": "These weren't themselves checked against measurements. In 356 oxide cells both constants were a median 2% above those of a method in VASP, whose static constant erred by about 25% against measured oxides. That one was 1.6 to 1.8 times too high for five of nine films with much La or Zr, and only 0.4 to 0.6 of the four highest measured constants, those of Nb₂O₅, SrTa₂O₆, LaLuO₃ and a bismuth borate.", "electronic_dielectric_constant": 3.72, "static_dielectric_constant": 11.7, "mean_born_charges_e": {"Ga": 2.92, "In": 3.17, "O": -1.99, "Sn": 4.04, "Zn": 2.13}}, "notes_on_the_results": {"remarks": ["1 of the 6 melts showed Bragg peaks at first, and ended amorphous only when cooled again, faster."]}, "run_times": ["r²SCAN+rVV10 relaxation, perturbation theory with a field and Allen–Feldman sums in our DFT code (100 atoms): 610 s on 16 vCPUs (AMD EPYC)."]}